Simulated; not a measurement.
{"formula": "La6RuTe5", "space_group": "C2/m", "property": "Mössbauer parameters", "of": {"nucleus": "99Ru"}, "method": {"name": "r²SCAN+rVV10", "program": "dft", "known_error": "In our tests its isomer shifts missed 11 measured ones by 0.06 mm/s on average, of a range of 1.9."}, "notes": ["The parameters are for atoms at rest. Velocities are for the γ ray of 89.4 keV. The coupling is eQVzz, for the excited level's tabulated quadrupole moment Q of +231 mb (Stone, IAEA, INDC(NDS)-0833, 2021).", "The hyperfine field rests on the calculated magnetic order, leaves out its orbital and dipolar parts, which can be as large, and isn't given as a value. In our tests on two oxides, with parallel spins, it was 0.9 and 2.9 times the measured one.", "The isomer shift is against Ru metal, from the density at the nucleus by a straight line that is fitted to the measured shifts of 11 sites. Four of those are complex ions, which we calculated in salts of our own choice. We haven't compared this nucleus's calculated couplings with measured ones.", "Spin–orbit coupling is left out, which can move the gradients at and beside Te. In our tests it moved some heavy elements' by next to nothing, and Bi's in Bi₂Se₃ by over half.", "The gradients are those of the magnetic state, whose order, uneven filling of the orbitals or slight distortion can give a site a gradient or an asymmetry that the structure's symmetry forbids."], "caution": "Some of these results are doubtful; see the notes after them.", "values": {"sites": {"Ru": {"isomer_shift_mm_per_s": 0.49, "quadrupole_coupling_mm_per_s": -0.05, "Vzz_1e21_V_per_m2": -0.66, "asymmetry": 0.5, "Vzz_axis": "towards a neighbouring La", "contact_hyperfine_field_T": null}}}, "structure": {"cell": {"a": 7.93, "b": 13.63, "c": 7.855, "beta": 109.49}, "sites": [["La", "4i", 0.2184, 0, 0.7666], ["La", "8j", 0.2228, 0.1486, 0.2253], ["Ru", "2a", 0, 0, 0], ["Te", "2d", 0, 0.5, 0.5], ["Te", "4g", 0, 0.3351, 0], ["Te", "4h", 0, 0.18, 0.5]], "relaxed_in": "r²SCAN+rVV10", "starting_structure": "a guess, made by putting other elements into another crystal's structure, and relaxing or resizing it with learned potentials"}, "ground_state": {"method": "r²SCAN+rVV10", "program": "dft", "energy_above_hull_meV_per_atom": 0, "magnetic_order": "antiferromagnetic", "kind_of_order_is_decided_in_this_method": false}, "notes_on_the_results": {"notes": ["At Ru, a coarser mesh of k-points changes the quadrupole coupling by 0.01 mm/s.", "At Ru the calculation gives a contact hyperfine field of size 14.8 T.", "By Löwdin's projections, Ru's d orbitals hold 7.43 electrons, and dxy + dx²−y² − (dxz + dyz)/2 − dz² is +0.02, with z along the axis of Vzz. These counts move charge from anions to cations, so they compare only between sites with like neighbours, and to about 0.03 electron. A positive imbalance makes Vzz more positive, but uneven p orbitals, which aren't counted, often outweigh it.", "The remaining notes are on the crystal's structure and ground state.", "The magnetic order is undecided, since the lowest states are too close to rank with confidence. DFT often gives a metal weak moments that the real one lacks, so this one's may not be real."]}, "run_times": {"this_property": ["r²SCAN+rVV10 single point with electric field gradients, 2 runs (24 atoms, spin-polarised): 2.9 min (126 k-points) and 6.0 min (256 k-points) on 16 vCPUs (AMD EPYC).", "r²SCAN+rVV10 single point (24 atoms, 144 k-points, spin-polarised): 3.8 min on 16 vCPUs (AMD EPYC).", "Together these used 3.4 vCPU-hours."]}}